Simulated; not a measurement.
{"formula": "Ag2CuFeF7", "space_group": "C2/c", "property": "infrared spectrum", "method": {"name": "r²SCAN+U (U = 2.5 eV on Fe), from the harmonic vibrations at Γ and the Born charges, with those charges from Berry phases, and with the electronic permittivity in HSE06", "program": "dft", "known_error": "In our tests of r²SCAN on 200 measured infrared and Raman lines of 41 crystals, half of the frequencies were within 1.6% and nine in ten within 7%, soft ones worst, but no intensity was compared with a measurement; none of those tests was on a magnet."}, "notes": ["In our tests HSE06's electronic permittivity was 5% below the measured one in MnO, and 7 to 25% below PBEsol+U's in four oxides.", "By symmetry, the optical modes are 10Ag + 11Bg, seen in Raman spectra alone; and 21Au + 21Bu, seen in infrared spectra alone.", "Only a few kinds of bond are examined in naming a mode's motion, so it may also stretch others.", "The lines are at their harmonic, transverse frequencies. Stability away from Γ wasn't calculated. Intensities are areas, averaged over directions and for a mole of the formula as it's written. A relative one has the largest as 100, and is null where symmetry forbids the line. Brackets give the direction of the field that is absorbed. Only the main shares of the kinetic energy are given.", "The remaining notes are on the crystal's structure and ground state.", "r²SCAN+U can choose the wrong magnetic order, or give one to a crystal that really has none."], "caution": "The crystal's structure or ground state is in some doubt; see the notes after the results.", "values": {"infrared_active_lines": 42, "strongest_line_cm-1": 480, "its_intensity_km_per_mol": 594, "total_intensity_km_per_mol": 2909, "highest_polar_longitudinal_frequency_cm-1": 582, "lines": [{"frequency_cm-1": 35, "symmetry": "Bu (⊥ b)", "relative_intensity": 0, "raman_active": false, "kinetic_energy": "Ag 89%"}, {"frequency_cm-1": 41, "symmetry": "Au (∥ b)", "relative_intensity": 0, "raman_active": false, "kinetic_energy": "Ag 96%"}, {"frequency_cm-1": 46, "symmetry": "Au (∥ b)", "relative_intensity": 0, "raman_active": false, "kinetic_energy": "Ag 84%"}, {"frequency_cm-1": 51, "symmetry": "Bu (⊥ b)", "relative_intensity": 0, "raman_active": false, "kinetic_energy": "Ag 85%"}, {"frequency_cm-1": 54, "symmetry": "Bu (⊥ b)", "relative_intensity": 1, "raman_active": false, "kinetic_energy": "Ag 73%"}, {"frequency_cm-1": 58, "symmetry": "Au (∥ b)", "relative_intensity": 0, "raman_active": false, "kinetic_energy": "Ag 93%"}, {"frequency_cm-1": 59, "symmetry": "Au (∥ b)", "relative_intensity": 0, "raman_active": false, "kinetic_energy": "Ag 73%"}, {"frequency_cm-1": 61, "symmetry": "Ag", "relative_intensity": null, "raman_active": true, "kinetic_energy": "F 100%"}, {"frequency_cm-1": 64, "symmetry": "Bu (⊥ b)", "relative_intensity": 4, "raman_active": false, "kinetic_energy": "Ag 70%, F 16%"}, {"frequency_cm-1": 67, "symmetry": "Au (∥ b)", "relative_intensity": 3, "raman_active": false, "kinetic_energy": "Ag 73%"}, {"frequency_cm-1": 75, "symmetry": "Bu (⊥ b)", "relative_intensity": 2, "raman_active": false, "kinetic_energy": "Ag 61%, F 18%"}, {"frequency_cm-1": 95, "symmetry": "Bg", "relative_intensity": null, "raman_active": true, "kinetic_energy": "F 100%"}, {"frequency_cm-1": 98, "symmetry": "Bu (⊥ b)", "relative_intensity": 2, "raman_active": false, "kinetic_energy": "Ag 38%, F 33%, Fe 19%"}, {"frequency_cm-1": 102, "symmetry": "Au (∥ b)", "relative_intensity": 1, "raman_active": false, "kinetic_energy": "F 33%, Ag 26%, Cu 24%"}, {"frequency_cm-1": 107, "symmetry": "Au (∥ b)", "relative_intensity": 6, "raman_active": false, "kinetic_energy": "F 36%, Cu 28%, Ag 26%"}, {"frequency_cm-1": 109, "symmetry": "Bu (⊥ b)", "relative_intensity": 0, "raman_active": false, "kinetic_energy": "F 38%, Fe 32%, Ag 25%"}, {"frequency_cm-1": 119, "symmetry": "Bg", "relative_intensity": null, "raman_active": true, "kinetic_energy": "F 100%"}, {"frequency_cm-1": 132, "symmetry": "Au (∥ b)", "relative_intensity": 4, "raman_active": false, "kinetic_energy": "Cu 33%, F 30%, Ag 24%"}, {"frequency_cm-1": 137, "symmetry": "Ag", "relative_intensity": null, "raman_active": true, "kinetic_energy": "F 100%"}, {"frequency_cm-1": 139, "symmetry": "Bu (⊥ b)", "relative_intensity": 1, "raman_active": false, "kinetic_energy": "F 63%, Cu 20%"}, {"frequency_cm-1": 151, "symmetry": "Bg", "relative_intensity": null, "raman_active": true, "kinetic_energy": "F 100%"}, {"frequency_cm-1": 151, "symmetry": "Bu (⊥ b)", "relative_intensity": 11, "raman_active": false, "kinetic_energy": "Cu 43%, F 30%, Ag 21%"}, {"frequency_cm-1": 153, "symmetry": "Au (∥ b)", "relative_intensity": 0, "raman_active": false, "kinetic_energy": "F 52%, Ag 18%, Cu 18%"}, {"frequency_cm-1": 159, "symmetry": "Bu (⊥ b)", "relative_intensity": 1, "raman_active": false, "kinetic_energy": "F 63%, Cu 21%"}, {"frequency_cm-1": 160, "symmetry": "Ag", "relative_intensity": null, "raman_active": true, "kinetic_energy": "F 100%"}, {"frequency_cm-1": 166, "symmetry": "Au (∥ b)", "relative_intensity": 0, "raman_active": false, "kinetic_energy": "F 68%"}, {"frequency_cm-1": 171, "symmetry": "Bu (⊥ b)", "relative_intensity": 22, "raman_active": false, "kinetic_energy": "F 67%, Fe 19%"}, {"frequency_cm-1": 174, "symmetry": "Bg", "relative_intensity": null, "raman_active": true, "kinetic_energy": "F 100%"}, {"frequency_cm-1": 178, "symmetry": "Ag", "relative_intensity": null, "raman_active": true, "kinetic_energy": "F 100%"}, {"frequency_cm-1": 184, "symmetry": "Au (∥ b)", "relative_intensity": 8, "raman_active": false, "kinetic_energy": "F 77%, Cu 21%"}, {"frequency_cm-1": 191, "symmetry": "Ag", "relative_intensity": null, "raman_active": true, "kinetic_energy": "F 100%"}, {"frequency_cm-1": 194, "symmetry": "Bg", "relative_intensity": null, "raman_active": true, "kinetic_energy": "F 100%"}, {"frequency_cm-1": 199, "symmetry": "Au (∥ b)", "relative_intensity": 0, "raman_active": false, "kinetic_energy": "F 83%"}, {"frequency_cm-1": 212, "symmetry": "Bu (⊥ b)", "relative_intensity": 31, "raman_active": false, "kinetic_energy": "F 75%"}, {"frequency_cm-1": 224, "symmetry": "Bu (⊥ b)", "relative_intensity": 12, "raman_active": false, "kinetic_energy": "F 69%"}, {"frequency_cm-1": 227, "symmetry": "Au (∥ b)", "relative_intensity": 0, "raman_active": false, "kinetic_energy": "F 71%, Fe 23%"}, {"frequency_cm-1": 232, "symmetry": "Bu (⊥ b)", "relative_intensity": 10, "raman_active": false, "kinetic_energy": "F 69%"}, {"frequency_cm-1": 234, "symmetry": "Au (∥ b)", "relative_intensity": 0, "raman_active": false, "kinetic_energy": "F 68%, Cu 20%"}, {"frequency_cm-1": 262, "symmetry": "Au (∥ b)", "relative_intensity": 7, "raman_active": false, "kinetic_energy": "F 66%, Fe 23%"}, {"frequency_cm-1": 263, "symmetry": "Bu (⊥ b)", "relative_intensity": 8, "raman_active": false, "kinetic_energy": "F 60%, Fe 25%"}, {"frequency_cm-1": 272, "symmetry": "Ag", "relative_intensity": null, "raman_active": true, "kinetic_energy": "F 100%"}, {"frequency_cm-1": 272, "symmetry": "Bg", "relative_intensity": null, "raman_active": true, "kinetic_energy": "F 100%"}, {"frequency_cm-1": 277, "symmetry": "Bu (⊥ b)", "relative_intensity": 24, "raman_active": false, "kinetic_energy": "F 84%"}, {"frequency_cm-1": 289, "symmetry": "Ag", "relative_intensity": null, "raman_active": true, "kinetic_energy": "F 100%"}, {"frequency_cm-1": 292, "symmetry": "Au (∥ b)", "relative_intensity": 2, "raman_active": false, "kinetic_energy": "F 86%"}, {"frequency_cm-1": 295, "symmetry": "Bg", "relative_intensity": null, "raman_active": true, "kinetic_energy": "F 100%"}, {"frequency_cm-1": 344, "symmetry": "Au (∥ b)", "relative_intensity": 0, "raman_active": false, "kinetic_energy": "Cu 39%, Fe 37%, F 24%"}, {"frequency_cm-1": 344, "symmetry": "Bu (⊥ b)", "relative_intensity": 23, "raman_active": false, "kinetic_energy": "Cu 40%, Fe 33%, F 27%", "motion": "stretches Cu–F"}, {"frequency_cm-1": 346, "symmetry": "Bg", "relative_intensity": null, "raman_active": true, "kinetic_energy": "F 100%", "motion": "stretches Cu–F"}, {"frequency_cm-1": 347, "symmetry": "Ag", "relative_intensity": null, "raman_active": true, "kinetic_energy": "F 100%", "motion": "stretches Fe–F and Cu–F"}, {"frequency_cm-1": 375, "symmetry": "Au (∥ b)", "relative_intensity": 13, "raman_active": false, "kinetic_energy": "Fe 75%, F 21%", "motion": "stretches Fe–F"}, {"frequency_cm-1": 404, "symmetry": "Bg", "relative_intensity": null, "raman_active": true, "kinetic_energy": "F 100%", "motion": "stretches Fe–F"}, {"frequency_cm-1": 416, "symmetry": "Ag", "relative_intensity": null, "raman_active": true, "kinetic_energy": "F 100%", "motion": "stretches Cu–F"}, {"frequency_cm-1": 458, "symmetry": "Bu (⊥ b)", "relative_intensity": 4, "raman_active": false, "kinetic_energy": "F 68%, Cu 31%", "motion": "stretches Cu–F"}, {"frequency_cm-1": 460, "symmetry": "Au (∥ b)", "relative_intensity": 69, "raman_active": false, "kinetic_energy": "F 68%, Cu 31%", "motion": "stretches Cu–F"}, {"frequency_cm-1": 480, "symmetry": "Bu (⊥ b)", "relative_intensity": 100, "raman_active": false, "kinetic_energy": "F 78%, Fe 19%", "motion": "stretches Fe–F"}, {"frequency_cm-1": 483, "symmetry": "Bg", "relative_intensity": null, "raman_active": true, "kinetic_energy": "F 100%", "motion": "stretches Cu–F and Fe–F"}, {"frequency_cm-1": 485, "symmetry": "Au (∥ b)", "relative_intensity": 40, "raman_active": false, "kinetic_energy": "F 77%, Fe 20%", "motion": "stretches Fe–F"}, {"frequency_cm-1": 492, "symmetry": "Bu (⊥ b)", "relative_intensity": 56, "raman_active": false, "kinetic_energy": "F 80%, Fe 19%", "motion": "stretches Fe–F"}, {"frequency_cm-1": 516, "symmetry": "Au (∥ b)", "relative_intensity": 18, "raman_active": false, "kinetic_energy": "F 68%, Fe 31%", "motion": "stretches Fe–F"}, {"frequency_cm-1": 521, "symmetry": "Bu (⊥ b)", "relative_intensity": 2, "raman_active": false, "kinetic_energy": "F 74%, Fe 25%", "motion": "stretches Fe–F"}, {"frequency_cm-1": 534, "symmetry": "Ag", "relative_intensity": null, "raman_active": true, "kinetic_energy": "F 100%", "motion": "stretches Fe–F and Cu–F"}, {"frequency_cm-1": 569, "symmetry": "Bg", "relative_intensity": null, "raman_active": true, "kinetic_energy": "F 100%", "motion": "stretches Fe–F"}]}, "structure": {"cell": {"a": 12.566, "b": 7.474, "c": 7.552, "beta": 124.05}, "sites": [["Ag", "4a", 0, 0, 0], ["Ag", "4c", 0.25, 0.25, 0], ["Cu", "4d", 0.25, 0.25, 0.5], ["Fe", "4b", 0, 0.5, 0], ["F", "4e", 0, 0.5697, 0.25], ["F", "8f", 0.1156, 0.3073, 0.149], ["F", "8f", 0.1419, 0.3364, 0.5943], ["F", "8f", 0.1577, 0.0316, 0.4231]], "relaxed_in": "r²SCAN+U (U = 2.5 eV on Fe)", "starting_structure": "a guess, made by putting other elements into another crystal's structure, and relaxing or resizing it with learned potentials"}, "ground_state": {"method": "r²SCAN+U", "program": "dft", "energy_above_hull_meV_per_atom": 7, "magnetic_order": "antiferromagnetic"}, "notes_on_the_results": {"notes": ["The Born charges, as means over directions and each element's atoms, are 1.37 for Ag, 2.12 for Cu, 3.70 for Fe and −1.22 for F. A line's dipole needn't follow from the mean Born charges, since their principal values run from −2.30 to −0.69 for F.", "The remaining notes are on the crystal's structure and ground state.", "The crystal's relaxation began in space group Imma with 22 atoms in the primitive cell, and didn't keep that symmetry.", "The crystal has moments on Cu, which has no U, and in our tests on such compounds the gap in r²SCAN+U was typically a third of HSE06's."]}, "run_times": {"this_property": ["r²SCAN+U finite-difference Γ-point phonons with their ground state (22 atoms, 72 k-points, spin-polarised): 16 min on 16 vCPUs (AMD EPYC).", "r²SCAN+U single point with Berry-phase polarisation, 34 runs (22 atoms, 5×5×5 k-mesh, spin-polarised): 27 to 84 s each on 16 vCPUs, summing to 27 min.", "HSE06 single point (22 atoms, 3×3×3 k-mesh, spin-polarised): 46 s on 16 vCPUs (AMD EPYC).", "HSE06 DFPT permittivity and Born charges with their ground state (22 atoms, 3×3×3 k-mesh, further k-points of its own for the field's response, spin-polarised): 18 min on 32 vCPUs (Intel Xeon).", "Together these used 21 vCPU-hours."]}}